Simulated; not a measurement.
{"formula": "K2AuInI6", "space_group": "R3", "property": "relaxed structure and formation energy", "method": {"name": "r²SCAN+rVV10", "program": "our DFT code"}, "notes": ["A learned potential took the relaxation's first steps, and DFT finished it. No distortion of lower symmetry was looked for, except any that an order of spins or orbitals brings, so the crystal may be unstable against one.", "The values with spin–orbit coupling rest on a further run, with no atom moved. All the others leave it out. In our tests on six compounds, our DFT code and VASP differed by 0.01 eV per atom on average in the coupling's effect on the formation energy.", "The hull is built from a list of measured and predicted phases of these elements, in the same method. Most of those were relaxed by a learned potential and then loosely by DFT, which in a few left the potential's cell as it was.", "In our tests the cohesive energies of 22 transition metals missed by 0.4 eV per atom on average, and a compound carries its elements' errors in proportion.", "A label such as K1 counts that element's sites, in the structure's order.", "The formation energy is relative to bcc K, fcc Au, fcc In and solid I₂.", "In our tests on compounds of Rh, Ir, Pd, Pt or Au with oxygen or a halogen, the gap in r²SCAN+rVV10 was typically 30 to 50% narrower than HSE06's, which may itself be too wide.", "With spin–orbit coupling a gap in r²SCAN+rVV10 is usually too narrow, so it needn't be nearer the real one than the gap without."], "caution": "Some of these results are doubtful; see the notes after them.", "values": {"formation_energy_eV_per_atom": -0.879, "energy_above_hull_meV_per_atom": 72, "cohesive_energy_eV_per_atom": 2.58, "band_gap_eV": 1.28, "gap_is_direct": true, "least_direct_gap_eV": 1.28, "density_g_per_cm3": 4.89, "volume_Å3_per_atom": 39.13, "magnetic_order": "none", "formation_energy_with_spin_orbit_eV_per_atom": -0.863, "band_gap_with_spin_orbit_eV": 1.16, "least_direct_gap_with_spin_orbit_eV": 1.16, "dimensions_of_bonding": 3, "is_polar": true, "nearest_neighbours_Å": {"Au–I": 2.7, "In–I": 2.84, "K–I": 3.46}, "neighbours": {"K1": "6 I (3 at 3.46 and 3 at 3.73 Å) and 1 Au at 3.59 Å", "K2": "6 I (3 at 3.48 and 3 at 3.60 Å)", "Au": "3 I at 2.70 Å [AuI₃ trigonal plane]", "In": "6 I (3 at 2.84 and 3 at 3.06 Å) [InI₆ octahedron, angles 81 to 97°]", "I1": "1 Au at 2.70 Å, 1 In at 3.06 Å (Au–I–In 126°) and 2 K at 3.48 and 3.73 Å", "I2": "1 In at 2.84 Å and 2 K at 3.46 and 3.60 Å"}, "lowest_mixture_of_other_formulas": [{"formula": "KInI4", "space_group": "Pnna", "share_of_atoms": 0.6, "formation_energy_eV_per_atom": -1.0, "structure_is_by_analogy": true}, {"formula": "KAuI3", "space_group": "P2_1/c", "share_of_atoms": 0.25, "formation_energy_eV_per_atom": -0.728, "structure_is_from": "the Materials Project"}, {"formula": "KI", "space_group": "Fm-3m", "share_of_atoms": 0.1, "formation_energy_eV_per_atom": -1.693, "structure_is_from": "the Materials Project"}, {"formula": "Au", "share_of_atoms": 0.05}], "energy_above_that_mixture_meV_per_atom": 72}, "structure": {"cell": {"a": 8.254, "c": 19.897}, "sites": [["K", "3a", 0, 0, 0], ["K", "3a", 0, 0, 0.4762], ["Au", "3a", 0, 0, 0.1804], ["In", "3a", 0, 0, 0.7509], ["I", "9b", 0.0292, 0.6066, 0.5191], ["I", "9b", 0.0861, 0.3368, 0.3461]], "relaxed_in": "r²SCAN+rVV10", "before_relaxation": {"source": "a calculated one from the Alexandria database", "space_group": "R3", "cell": {"a": 8.357, "c": 21.628}, "sites": [["K", "3a", 0, 0, 0], ["K", "3a", 0, 0, 0.4829], ["Au", "3a", 0, 0, 0.1898], ["In", "3a", 0, 0, 0.7665], ["I", "9b", 0.0282, 0.6056, 0.5298], ["I", "9b", 0.0849, 0.3397, 0.3662]]}}, "notes_on_the_results": {"notes": ["The crystal's relaxation moved far from the starting structure.", "Through its 3 I, Au shares corners with 3 In. Through its 6 I, In shares corners with 3 Au. That count leaves out K.", "Another structure of this formula, one from the Materials Project in space group Fm-3m, lies 63 meV per atom above the crystal.", "No moments survive from a start with parallel spins.", "The band gap is direct, at Γ. The valence bands are as high at a point near k = (0, 0, 0.4), to within 0.01 eV. Here k is in the reciprocal axes of the conventional cell."], "on_the_method": {"known_error": "On compounds with a large volume per atom in our tests, it missed measured formation enthalpies by 0.06 eV per atom and volumes by 1.7% on average. Its competing phases and elements may have used any of our builds. Put on one zero, their energies agreed within 0.13 meV per atom in nine of ten, but about one magnetic run in fifty ended in another state."}}, "run_times": {"relaxation_and_ground_state": ["The learned potential PET-MAD, first guess at the structure, which DFT may not use (10 atoms): 10 s on 4 vCPUs (Intel Xeon).", "Our DFT code, r²SCAN+rVV10 single point, 2 runs (10 atoms): 10 s (16 k-points) and 23 s (3×3×3 k-mesh, spin-polarised) on 4 vCPUs (Intel Xeon).", "Our DFT code, r²SCAN+rVV10 relaxation, 2 runs (10 atoms): 15 s (5×5×5 k-mesh, 2 steps) and 20 s (3×3×3 k-mesh, 9 steps) on 16 vCPUs (Intel Xeon).", "Our DFT code, r²SCAN+rVV10 single point with band energies (10 atoms, 3×3×3 k-mesh, bands at 43 k-points): 37 s on 16 vCPUs (Intel Xeon).", "Our DFT code, r²SCAN+rVV10 single point with band energies, 2 runs (10 atoms, 3×3×3 k-mesh): 14 s (bands at 7 k-points) and 19 s (bands at 10 k-points) on 4 vCPUs (Intel Xeon).", "Our DFT code, r²SCAN+rVV10+SOC single point with band energies, 2 runs (10 atoms, 16 k-points): 16 s (with a search for the band edges over many further k-points) and 20 s (bands at 11 k-points) on 16 vCPUs (Intel Xeon).", "Together these used 34 vCPU-minutes."]}}